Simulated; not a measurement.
{"formula": "SrPdTeO6", "space_group": "P312", "property": "second-order optical susceptibility", "method": {"name": "r²SCAN perturbation theory to third order, for the electrons at low frequency with the ions held", "program": "The DFT code, with our own scripts for the figures over directions", "known_error": "In our tests on 17 crystals with gaps over 1.5 eV in r²SCAN, a main entry was typically 15% from the one measured with infrared light and at worst 3 times it, in NaNO₂, and small entries were far rougher."}, "notes": ["The response has local fields but no excitons, and keeps r²SCAN's own gap, which is about 2.2 eV on its k-mesh, though a mesh can miss the band edges.", "d is half of χ⁽²⁾, in Voigt's notation with x along a and z along c. Symmetry, and Kleinman's at low frequency, gives the entries that aren't listed, and all change sign in the inverted crystal.", "A powder's d is Kurtz and Perry's root mean square over orientations, which ignores phase matching. The largest d is a size, without its sign.", "A direction in square brackets is a lattice vector's.", "The values leave out spin–orbit coupling.", "The remaining notes are on the crystal's structure and ground state.", "In our tests on compounds of Rh, Ir, Pd, Pt or Au with oxygen or a halogen, the gap in r²SCAN was typically 30 to 50% narrower than HSE06's, which may itself be too wide."], "structure": {"cell": {"a": 5.193, "c": 5.425}, "sites": [["Sr", "1a", 0, 0, 0], ["Pd", "1d", "1/3", "2/3", 0.5], ["Te", "1f", "2/3", "1/3", 0.5], ["O", "6l", 0.3756, 0.0094, 0.7004]], "relaxed_in": "r²SCAN", "starting_structure": "a calculated one, made by putting other elements into a structure from the Materials Project or the Crystallography Open Database and relaxing it with the learned potential PET-OMat"}, "values": {"powder_d_pm_per_V": 7.74, "largest_d_with_pump_and_harmonic_polarised_alike_pm_per_V": 11.2, "light_polarised_for_that_d": "along [1 −1 0]", "d_pm_per_V": {"d22": 11.2}, "refractive_indices_for_light_polarised": {"across c": 2.262, "along c": 1.774}, "miller_ratio_pm_per_V": 0.187}, "ground_state": {"method": "r²SCAN", "program": "dft", "energy_above_hull_meV_per_atom": 0, "magnetic_order": "none"}, "notes_on_the_results": {"notes": ["Miller's ratio is the powder's d over the cube of the mean linear susceptibility. The run bounds its own numerical error at 0.01 pm/V in an entry of d."]}, "run_times": {"this_property": ["r²SCAN DFPT Raman tensors and χ⁽²⁾ with their ground state (9 atoms, 5×5×5 k-mesh, further k-points of its own for the field's response): 41 s on 16 vCPUs (AMD EPYC)."]}}